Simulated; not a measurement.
{"material": "amorphous Sb₁₀Te₇₅Se₁₅", "nominal_atomic_percent": {"Sb": 10.0, "Se": 15.0, "Te": 75.0}, "how_its_cells_were_made": "A learned potential (a NEP) cooled 6 melts of about 100 atoms (starting temperature 1200 K) at 0.7 to 2.1 K/ps, under 0.3 GPa, and another, PET-MAD, annealed them. VASP, in r²SCAN+rVV10 without spin, then relaxed each glass's atoms and volume at 0 K. The melts were cooled under a load, which was chosen to bring six trial glasses near their measured densities. So fast a quench leaves more disorder than a real glass has, and the composition may really crystallise or unmix.", "cell": "Number 5 of 6. One cell's values scatter about the glass's.", "atoms_in_the_cell": {"Sb": 10, "Se": 15, "Te": 75}, "structure": {"method": "A learned potential's quench, last relaxed in r²SCAN+rVV10 by our DFT code.", "cubic_cell_side_angstrom": 15.226, "positions_angstrom": {"Sb": [[3.05, 13.31, 11.24], [9.65, 8.21, 2.49], [7.92, 5.67, 10.17], [0.17, 5.57, 6.7], [4.83, 2.5, 6.5], [6.59, 10.54, 1.83], [0.55, 1.79, 5.76], [1.07, 9.99, 9.58], [5.13, 8.49, 10.62], [6.79, 13.25, 8.92]], "Se": [[9.09, 10.86, 2.92], [12.81, 5.34, 2.86], [4.7, 10.71, 13.81], [13.97, 3.61, 5.7], [2.35, 7.64, 8.9], [5.57, 13.0, 2.23], [5.11, 6.76, 7.17], [8.97, 14.99, 9.68], [3.32, 9.98, 12.03], [2.72, 13.3, 13.88], [2.2, 4.21, 7.43], [1.23, 6.5, 4.5], [7.19, 7.46, 2.0], [6.29, 12.8, 11.57], [12.53, 11.16, 3.89]], "Te": [[4.4, 14.09, 5.5], [7.46, 14.1, 5.83], [2.8, 11.71, 7.86], [9.1, 12.32, 14.77], [1.11, 15.22, 14.25], [5.14, 6.37, 13.04], [0.69, 3.91, 9.81], [7.55, 2.52, 1.95], [14.09, 14.71, 5.16], [5.22, 4.45, 3.96], [2.5, 4.7, 3.14], [1.39, 6.48, 10.95], [3.71, 9.62, 0.73], [14.46, 3.44, 12.33], [6.21, 3.92, 15.21], [2.9, 0.94, 11.02], [7.57, 1.64, 6.43], [11.88, 5.88, 9.12], [12.88, 8.57, 3.63], [5.62, 10.46, 4.5], [0.86, 14.02, 3.24], [3.89, 0.12, 8.02], [0.03, 1.06, 8.69], [0.61, 10.78, 1.17], [6.94, 2.18, 10.77], [7.23, 7.7, 8.26], [8.41, 13.89, 12.5], [14.97, 13.46, 8.01], [0.22, 12.91, 10.8], [12.11, 7.47, 6.07], [8.85, 11.22, 8.71], [10.79, 13.2, 9.34], [7.7, 9.34, 11.75], [11.8, 4.12, 11.83], [10.25, 8.95, 14.91], [3.63, 2.74, 0.68], [0.62, 1.51, 2.56], [7.35, 7.85, 14.18], [10.56, 13.74, 6.04], [14.75, 4.79, 0.99], [10.74, 12.28, 12.28], [13.0, 11.04, 1.26], [14.02, 8.04, 10.47], [5.28, 10.58, 8.33], [10.52, 5.26, 1.72], [5.88, 7.05, 4.64], [14.42, 10.46, 7.45], [4.04, 1.11, 3.97], [4.99, 1.76, 12.66], [9.92, 14.76, 3.28], [12.27, 10.02, 9.16], [11.63, 1.16, 6.58], [9.19, 4.56, 4.18], [8.85, 5.1, 13.8], [5.85, 14.39, 0.13], [13.87, 14.06, 13.73], [9.41, 6.96, 5.56], [2.94, 6.97, 14.89], [0.24, 7.6, 1.12], [13.35, 1.72, 1.14], [8.4, 0.25, 0.52], [1.89, 4.15, 14.27], [12.52, 1.43, 9.18], [11.31, 1.87, 3.16], [8.94, 11.0, 5.71], [12.71, 14.02, 1.03], [3.24, 9.06, 4.17], [5.6, 4.0, 9.18], [14.31, 7.91, 13.73], [10.0, 7.77, 10.46], [1.08, 10.84, 4.0], [10.66, 2.85, 14.09], [9.69, 4.18, 8.55], [11.48, 6.55, 14.1], [14.13, 10.76, 13.63]]}}, "density": {"method": "The volume that VASP's r²SCAN+rVV10 gave after the learned potential's quench.", "known_error": "It was about 4% under the measured density in 32 chalcogenide glasses and films.", "g_per_cm3": 5.63}, "thermal_conductivity": {"method": "Calculated by the harmonic theory of Allen and Feldman, in r²SCAN+rVV10 without spin, by our plane-wave PAW DFT code. That relaxed the cell's atoms again at its volume, to 0.003 eV/Å, and found its force constants by perturbation theory, at 300 eV and Γ. They were interpolated to 4×4×4 wavevectors. The long-ranged forces of the Born charges are left out in this cell, where the filled and empty levels at that k-point, which may be a defect's, lie within 0.5 eV, and the levels there are smeared by 0.05 eV. A mode's diffusivity sums its couplings to the others by the heat flux, and we gave that sum's delta function a Gaussian's standard deviation of 0.26 meV, which is four spacings of the lower half of the modes. The modes have Bose–Einstein statistics, and the structure is frozen at every temperature. Anharmonicity, the long free paths of sound waves, any electrons' heat and a film's interfaces are left out.", "known_error": "It usually reads low, and it failed its check on changes. For about 35 chalcogenide glasses and films at room temperature, it gave a median of about 0.75 of the measured value, and 0.6 to 1.15 for eight in ten. Most bulk selenides read about 0.7, as did Ge₂Sb₂Te₅, the best-measured film, while one laboratory's films and two Te-rich glasses mostly read high. It followed the changes among bulk Ge–Ga–Se glasses, but among like tellurides it did worse than assuming none. Other temperatures are unchecked, and many such glasses soften or crystallise below 600 K.", "at_300_k_w_per_m_k": 0.138, "along_x_y_and_z_at_300_k_w_per_m_k": [0.138, 0.14, 0.138], "by_temperature_w_per_m_k": {"100 K": 0.13, "150 K": 0.135, "200 K": 0.137, "250 K": 0.138, "300 K": 0.138, "400 K": 0.139, "500 K": 0.139, "600 K": 0.139}}, "notes_on_the_results": {"remarks": ["1 of the 6 melts showed Bragg peaks at first, and ended amorphous only when cooled again, faster."]}, "run_times": ["r²SCAN+rVV10 relaxation, perturbation theory and Allen–Feldman sums in our DFT code (100 atoms): 3,108 s on 16 vCPUs (AMD EPYC)."]}